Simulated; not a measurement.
{"formula": "Ti4Co4Si7", "space_group": "I4/mmm", "property": "band gap", "method": {"name": "HSE06, without phonons or spin–orbit coupling", "program": "dft", "known_error": "In our tests HSE06 closed several narrow gaps, of up to 0.3 eV, and an optical one of 0.75 eV. A zero can also be false where the real crystal has a lower symmetry."}, "structure": {"cell": {"a": 12.427, "c": 4.882}, "sites": [["Ti", "8h", 0.3642, 0.3642, 0], ["Ti", "8i", 0.1935, 0, 0], ["Co", "16k", 0.1494, 0.6494, 0.25], ["Si", "4e", 0, 0, 0.2496], ["Si", "8h", 0.2072, 0.2072, 0], ["Si", "8i", 0.4054, 0, 0], ["Si", "8j", 0.2043, 0.5, 0]], "relaxed_in": "r²SCAN", "starting_structure": "a calculated one from the Materials Project"}, "values": {"band_gap_eV": 0.0}, "ground_state": {"method": "r²SCAN", "program": "dft", "energy_above_hull_meV_per_atom": 0, "band_gap_eV": 0.0, "magnetic_order": "none"}, "run_times": {"this_property": ["HSE06 single point with band energies (30 atoms, 81 k-points, bands at 12 k-points): 7.9 min on 32 vCPUs (AMD EPYC)."]}}